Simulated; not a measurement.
{"material": "monolayer arsenene on Ni(110)", "family": "contacts to monolayer semiconductors", "design": {"channel": "arsenene", "contact": "Ni", "face": "(110)"}, "system": "monolayer arsenene on Ni(110)", "channel": "arsenene", "contact": "Ni", "contact_structure": "fcc", "contact_face": "(110)", "method": "One unstrained sheet on a slab of the contact, relaxed in r²SCAN+rVV10 by our DFT code, with 0.1 eV of Gaussian smearing, from a structure that the learned potential PET-MAD had chosen and relaxed. The free sheet's HSE06 band edges, with spin–orbit shifts from r²SCAN in VASP, are placed by the electrostatic potential at the sheet's innermost atoms. The values are the cells' weighted mean.", "check_against_measurements": {"summary": "Against published spectra of 18 monolayers on clean conductors (such as those of Bruix et al.), hole barriers were 0.20 eV off (root mean square, and 0.64 at worst), and the change from one channel to another 0.13 eV off, while three monolayer transistors' electron barriers (Xing et al. and Liu et al.) were 0.16 to 0.63 eV under the calculated ones. The change from one contact to another is much less sure: in those spectra it was 0.23 eV off, no better than predicting no change (0.20), and in devices, mostly of thicker flakes that were calculated as one sheet, it was 0.34 eV off against 0.42, a gain that rests on one laboratory's series, with only 5 of 14 large calculated changes measured at half their size or more. One more measured contact gave no result, as its relaxation didn't settle. A later comparison, with one spectrum each of MoSSe, WSSe, PtTe₂, phosphorene, arsenene and PbI₂ (such as that of Sakano et al.), was worse: their hole barriers were 0.38 eV off (0.73 for phosphorene), and a change of channel 0.41 eV, against 0.73 for predicting none. Beyond those, only the dichalcogenides of Mo and W, PtSe₂, InSe and GaSe were compared. The other properties, the metallic compounds and most of the other contacts weren't.", "properties": {"electron barrier": {"bar": "missed, with an error of 0.23 eV in a change of contact in spectra, against 0.20 for predicting no change, though it met the bar in devices and, over all the spectra, for a change of channel", "least_change_taken_as_resolved": "0.45 eV"}, "hole barrier": {"bar": "missed, with an error of 0.23 eV in a change of contact in spectra, against 0.20 for predicting no change, though it met the bar in devices and, over all the spectra, for a change of channel", "least_change_taken_as_resolved": "0.45 eV"}}, "failed": {"a barrier's change between two contacts, against spectra": "an error in a change of 0.23 eV, against a bar of 0.40 and 0.20 for predicting no change, though it beat that against devices"}}, "limits": "This is an ideal, clean and static contact to an undoped sheet, unlike a metal that is evaporated straight onto one. The free sheet's edges are moved rigidly, which leaves out the contact's screening of the gap and the mixing of their states. Barriers read from transistors can be far lower. Only pure Fe, Co and Ni have spin, and no charge density wave is looked for, though a contact's free top layer can relax into one. The sheet can shift one thin slab's work function by up to about 0.3 eV.", "caution": "Some of these results are doubtful; see the notes after them.", "definitions": "The electron barrier is the sheet's conduction edge less the Fermi level, and the hole barrier the Fermi level less its valence edge. The spacing is between the two facing planes of atoms. The work of separation parts the two without letting either relax.", "free_sheet": {"structure": "buckled honeycomb", "lattice_A": [3.559, 3.559], "ionisation_energy_eV": 5.683, "electron_affinity_eV": 3.578}, "values": {"electron_barrier_eV": 1.241, "hole_barrier_eV": 0.863, "work_function_of_slab_underside_eV": 4.377, "vacuum_level_change_on_adding_sheet_eV": 0.527, "rigid_work_of_separation_J_per_m2": 4.918, "spacing_between_outer_planes_A": 1.296}, "cells": [{"contact_thickness": "7 planes", "contact_strains": [0.0269, 0.0062], "area_A2": 43.89, "weight": 0.5, "values": {"electron_barrier_eV": 1.244, "hole_barrier_eV": 0.861, "work_function_of_slab_underside_eV": 4.368, "vacuum_level_change_on_adding_sheet_eV": 0.525, "rigid_work_of_separation_J_per_m2": 4.926, "spacing_between_outer_planes_A": 1.298}, "largest_force_eV_per_A": 0.021, "structure_from_learned_potential": {"cell_A": [[3.559, 0.0, 0.0], [0.0, 12.33, 0.0], [0.0, 0.0, 24.906]], "symbols": ["As", "As", "As", "As", "As", "As", "As", "As", "Ni", "Ni", "Ni", "Ni", "Ni", "Ni", "Ni", "Ni", "Ni", "Ni", "Ni", "Ni", "Ni", "Ni", "Ni", "Ni", "Ni", "Ni", "Ni", "Ni", "Ni", "Ni", "Ni", "Ni", "Ni", "Ni", "Ni", "Ni", "Ni", "Ni", "Ni", "Ni", "Ni", "Ni", "Ni"], "positions_A": [[1.845, 6.412, 15.187], [3.639, 8.534, 16.046], [5.235, 10.705, 15.333], [6.586, 12.597, 17.167], [1.854, 13.829, 15.109], [4.538, 14.318, 17.906], [3.697, 16.203, 16.241], [5.466, 17.559, 17.359], [0.085, 0.085, 14.519], [-0.012, 2.642, 14.13], [-0.006, 4.997, 14.16], [0.01, 7.424, 14.089], [-0.051, 9.87, 14.156], [1.789, 11.138, 12.955], [1.797, 1.24, 12.875], [1.766, 3.742, 12.894], [1.778, 6.152, 12.872], [1.775, 8.653, 12.883], [0.0, 9.864, 11.697], [0.0, 0.0, 11.697], [0.0, 2.466, 11.697], [0.0, 4.932, 11.697], [0.0, 7.398, 11.697], [1.78, 8.631, 10.494], [1.78, 11.097, 10.494], [1.78, 1.233, 10.494], [1.78, 3.699, 10.494], [1.78, 6.165, 10.494], [0.0, 7.398, 9.305], [0.0, 9.864, 9.305], [0.0, 0.0, 9.305], [0.0, 2.466, 9.305], [0.0, 4.932, 9.305], [1.78, 6.165, 8.046], [1.78, 8.631, 8.046], [1.78, 11.097, 8.046], [1.78, 1.233, 8.046], [1.78, 3.699, 8.046], [0.0, 4.932, 7.0], [0.0, 7.398, 7.0], [0.0, 9.864, 7.0], [0.0, 12.33, 7.0], [0.0, 2.466, 7.0]]}, "structure_after_dft": {"cell_A": [[3.559, 0.0, 0.0], [0.0, 12.33, 0.0], [0.0, 0.0, 24.906]], "symbols": ["As", "As", "As", "As", "As", "As", "As", "As", "Ni", "Ni", "Ni", "Ni", "Ni", "Ni", "Ni", "Ni", "Ni", "Ni", "Ni", "Ni", "Ni", "Ni", "Ni", "Ni", "Ni", "Ni", "Ni", "Ni", "Ni", "Ni", "Ni", "Ni", "Ni", "Ni", "Ni", "Ni", "Ni", "Ni", "Ni", "Ni", "Ni", "Ni", "Ni"], "positions_A": [[1.78, 6.308, 15.15], [3.564, 8.722, 16.097], [5.342, 10.741, 15.354], [7.108, 11.966, 18.025], [1.78, 13.591, 15.203], [5.328, 13.564, 17.847], [3.56, 16.099, 16.209], [5.34, 17.402, 17.278], [-0.0, 0.02, 14.204], [-0.0, 2.494, 14.24], [0.001, 4.952, 14.155], [-0.001, 7.429, 14.203], [0.002, 9.874, 14.1], [1.78, 11.107, 12.884], [1.78, 1.258, 12.852], [1.78, 3.707, 12.91], [1.78, 6.145, 12.824], [1.78, 8.63, 12.885], [0.0, 9.864, 11.693], [0.0, 0.0, 11.693], [0.0, 2.466, 11.693], [0.0, 4.932, 11.693], [0.0, 7.398, 11.693], [1.78, 8.631, 10.48], [1.78, 11.097, 10.48], [1.78, 1.233, 10.48], [1.78, 3.699, 10.48], [1.78, 6.165, 10.48], [0.0, 7.398, 9.265], [0.0, 9.864, 9.265], [0.0, 0.0, 9.265], [0.0, 2.466, 9.265], [0.0, 4.932, 9.265], [1.78, 6.165, 8.024], [1.78, 8.631, 8.024], [1.78, 11.097, 8.024], [1.78, 1.233, 8.024], [1.78, 3.699, 8.024], [0.0, 4.932, 6.948], [0.0, 7.398, 6.948], [0.0, 9.864, 6.948], [0.0, 12.33, 6.948], [0.0, 2.466, 6.948]]}}, {"contact_thickness": "8 planes", "contact_strains": [0.0269, 0.0062], "area_A2": 43.89, "weight": 0.5, "values": {"electron_barrier_eV": 1.239, "hole_barrier_eV": 0.866, "work_function_of_slab_underside_eV": 4.385, "vacuum_level_change_on_adding_sheet_eV": 0.53, "rigid_work_of_separation_J_per_m2": 4.909, "spacing_between_outer_planes_A": 1.294}, "largest_force_eV_per_A": 0.027, "structure_from_learned_potential": {"cell_A": [[3.559, 0.0, 0.0], [0.0, 12.33, 0.0], [0.0, 0.0, 26.072]], "symbols": ["As", "As", "As", "As", "As", "As", "As", "As", "Ni", "Ni", "Ni", "Ni", "Ni", "Ni", "Ni", "Ni", "Ni", "Ni", "Ni", "Ni", "Ni", "Ni", "Ni", "Ni", "Ni", "Ni", "Ni", "Ni", "Ni", "Ni", "Ni", "Ni", "Ni", "Ni", "Ni", "Ni", "Ni", "Ni", "Ni", "Ni", "Ni", "Ni", "Ni", "Ni", "Ni", "Ni", "Ni", "Ni"], "positions_A": [[3.462, 3.795, 17.377], [5.254, 5.084, 18.543], [5.309, 6.126, 16.281], [7.102, 8.658, 17.298], [1.943, 10.613, 16.562], [4.017, 12.545, 18.394], [5.227, 13.792, 16.282], [6.066, 14.235, 19.072], [-0.058, 0.012, 15.709], [-0.03, 2.6, 15.378], [-0.037, 4.947, 15.321], [-0.025, 7.43, 15.433], [0.094, 9.82, 15.285], [1.789, 11.099, 14.152], [1.757, 1.207, 14.075], [1.773, 3.701, 14.092], [1.772, 6.143, 13.98], [1.797, 8.611, 14.102], [0.0, 9.864, 12.903], [0.0, 0.0, 12.903], [0.0, 2.466, 12.903], [0.0, 4.932, 12.903], [0.0, 7.398, 12.903], [1.78, 8.631, 11.68], [1.78, 11.097, 11.68], [1.78, 1.233, 11.68], [1.78, 3.699, 11.68], [1.78, 6.165, 11.68], [0.0, 7.398, 10.487], [0.0, 9.864, 10.487], [0.0, 0.0, 10.487], [0.0, 2.466, 10.487], [0.0, 4.932, 10.487], [1.78, 6.165, 9.295], [1.78, 8.631, 9.295], [1.78, 11.097, 9.295], [1.78, 1.233, 9.295], [1.78, 3.699, 9.295], [0.0, 4.932, 8.043], [0.0, 7.398, 8.043], [0.0, 9.864, 8.043], [0.0, 12.33, 8.043], [0.0, 2.466, 8.043], [1.78, 3.699, 7.0], [1.78, 6.165, 7.0], [1.78, 8.631, 7.0], [1.78, 11.097, 7.0], [1.78, 1.233, 7.0]]}, "structure_after_dft": {"cell_A": [[3.559, 0.0, 0.0], [0.0, 12.33, 0.0], [0.0, 0.0, 26.072]], "symbols": ["As", "As", "As", "As", "As", "As", "As", "As", "Ni", "Ni", "Ni", "Ni", "Ni", "Ni", "Ni", "Ni", "Ni", "Ni", "Ni", "Ni", "Ni", "Ni", "Ni", "Ni", "Ni", "Ni", "Ni", "Ni", "Ni", "Ni", "Ni", "Ni", "Ni", "Ni", "Ni", "Ni", "Ni", "Ni", "Ni", "Ni", "Ni", "Ni", "Ni", "Ni", "Ni", "Ni", "Ni", "Ni"], "positions_A": [[3.56, 3.759, 17.406], [5.339, 5.052, 18.472], [5.338, 6.326, 16.353], [7.111, 8.721, 17.311], [1.78, 10.746, 16.537], [3.591, 11.949, 19.293], [5.342, 13.576, 16.401], [5.372, 13.529, 19.075], [0.002, 0.014, 15.404], [0.001, 2.487, 15.438], [0.0, 4.957, 15.354], [-0.001, 7.431, 15.406], [0.001, 9.869, 15.303], [1.78, 11.104, 14.091], [1.78, 1.261, 14.061], [1.78, 3.709, 14.128], [1.78, 6.144, 14.035], [1.78, 8.629, 14.099], [0.0, 9.864, 12.894], [0.0, 0.0, 12.894], [0.0, 2.466, 12.894], [0.0, 4.932, 12.894], [0.0, 7.398, 12.894], [1.78, 8.631, 11.676], [1.78, 11.097, 11.676], [1.78, 1.233, 11.676], [1.78, 3.699, 11.676], [1.78, 6.165, 11.676], [0.0, 7.398, 10.472], [0.0, 9.864, 10.472], [0.0, 0.0, 10.472], [0.0, 2.466, 10.472], [0.0, 4.932, 10.472], [1.78, 6.165, 9.256], [1.78, 8.631, 9.256], [1.78, 11.097, 9.256], [1.78, 1.233, 9.256], [1.78, 3.699, 9.256], [0.0, 4.932, 8.016], [0.0, 7.398, 8.016], [0.0, 9.864, 8.016], [0.0, 12.33, 8.016], [0.0, 2.466, 8.016], [1.78, 3.699, 6.936], [1.78, 6.165, 6.936], [1.78, 8.631, 6.936], [1.78, 11.097, 6.936], [1.78, 1.233, 6.936]]}}], "notes_on_the_results": {"notes": ["in the first cell, the atoms of the sheet's lowest plane lie from 0.97 to 2.03 Å over the contact's top plane, and the barriers are means over places that differ by up to 0.46 eV", "in the second cell, the atoms of the sheet's lowest plane lie from 0.97 to 2.03 Å over the contact's top plane, and the barriers are means over places that differ by up to 0.48 eV", "a bond in the sheet has changed by over 10%, so the barriers only say where the free sheet's edges would lie"]}, "run_times": ["starting structure from the learned potential PET-MAD, 2 runs (43 to 48 atoms): 85 to 93 s each on 16 vCPUs (AMD EPYC).", "r²SCAN+rVV10 relaxation in our DFT code (43 atoms): 2,534 s on 16 vCPUs (AMD EPYC).", "r²SCAN+rVV10 single point in our DFT code, 2 runs (43 to 48 atoms): 552 to 585 s each on 60 vCPUs (AMD EPYC, Intel Xeon).", "r²SCAN+rVV10 single points on the whole and its two parts in our DFT code (43 atoms): 1,458 s on 16 vCPUs (AMD EPYC).", "r²SCAN+rVV10 relaxation in our DFT code (48 atoms): 3,369 s on 60 vCPUs (Intel Xeon).", "r²SCAN+rVV10 single points on the whole and its two parts in our DFT code (48 atoms): 2,550 s on 60 vCPUs (Intel Xeon)."]}